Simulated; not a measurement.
{"formula": "SmPtAs", "space_group": "P6_3/mmc", "property": "electric field gradients and quadrupole couplings", "method": {"name": "r²SCAN", "program": "our DFT code", "known_error": "In our tests on 74 crystals, 83 quadrupole couplings of various elements lay typically 10% from the measured ones, and within 25% four times in five, though small ones can be far off."}, "notes": ["The gradients are for atoms at rest. Vzz is the tensor's principal value of largest size. A coupling is the size of eQVzz/h, for the isotope's tabulated quadrupole moment Q (Stone, IAEA, INDC(NDS)-0833, 2021). A site's number counts its element's sites in the structure's order.", "Spin–orbit coupling is left out, which can move the gradients at and beside Pt. In our tests it moved some heavy elements' by next to nothing, and Bi's in Bi₂Se₃ by over half.", "In our tests on five metals of lanthanides with 4f in the core, each relaxed in both codes, our DFT code's and VASP's gradients at atoms other than the lanthanide and Pt differed by up to a quarter, and small ones and their asymmetries by more.", "Any hyperfine field from the 4f moments of Sm is left out.", "The remaining notes are on the crystal's structure and ground state.", "Sm is calculated as trivalent, with its 4f electrons held in the core, so their moment and levels are left out. Its PAW file is pslibrary's, regenerated with an added f projector that was set by agreement with VASP.", "The ground state's values with spin–orbit coupling are our DFT code's without it, plus the changes that VASP finds in r²SCAN, since our DFT code can't add it with our PAW files that hold 4f electrons in the core."], "caution": "Some of these results are doubtful; see the notes after them.", "structure": {"cell": {"a": 4.301, "c": 15.715}, "sites": [["Sm", "2a", 0, 0, 0], ["Sm", "2b", 0, 0, 0.25], ["Pt", "4f", "1/3", "2/3", 0.132], ["As", "4f", "1/3", "2/3", 0.619]], "relaxed_in": "r²SCAN", "starting_structure": "a calculated one from the Materials Project"}, "values": {"sites": {"Sm1": {"Vzz_1e21_V_per_m2": null}, "Sm2": {"Vzz_1e21_V_per_m2": null}, "Pt": {"Vzz_1e21_V_per_m2": null}, "As": {"Vzz_1e21_V_per_m2": -10.7, "asymmetry": 0.0, "Vzz_axis": "along c", "isotope": "75As", "quadrupole_coupling_size_MHz": 80.2, "highest_NQR_line_MHz": 40.1}}}, "ground_state": {"method": "r²SCAN", "program": "our DFT code", "energy_above_hull_meV_per_atom": 0, "magnetic_order_without_4f_moments": "none"}, "notes_on_the_results": {"notes": ["In 10²¹ V/m², Vzz comes out as +0.96 (asymmetry 0.00) at Sm1 and +0.47 (asymmetry 0.00) at Sm2. That isn't given as a value, since the 4f electrons are frozen as a round shell, which leaves out their own gradient.", "In 10²¹ V/m², Vzz comes out as +33.3 (asymmetry 0.00) at Pt. That isn't given as a value, since it's what is left of large parts that cancel, on which our codes have disagreed.", "By Löwdin's projections, As's p orbital along the axis of Vzz holds 1.41 electrons, and the two across it 1.24 each on average. These counts move charge from anions to cations, so they compare only between sites with like neighbours, and to about 0.03 electron. In our tests an imbalance of under 0.2 electron followed the gradient poorly."]}, "run_times": {"this_property": ["Our DFT code, r²SCAN single point with electric field gradients (12 atoms, 900 k-points): 13 s on 16 vCPUs (AMD EPYC).", "Our DFT code, r²SCAN single point with electric field gradients (12 atoms, 576 k-points): 21 s on 4 vCPUs (AMD EPYC).", "Our DFT code, r²SCAN single point (12 atoms, 576 k-points): 38 s on 4 vCPUs (AMD EPYC).", "Together these used 7.4 vCPU-minutes."]}}